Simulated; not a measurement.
{"material": "amorphous SiO₂/largely crystalline HfO₂ with an oxide layer of 50% La and 50% Zr", "family": "dipole layers between amorphous silica and largely crystalline hafnia", "design": {"dopant": "Zr", "codopant": "La", "share": 50}, "added_cations_1e14_per_cm2": {"La": 3.63, "Zr": 3.63}, "method": "Learned potentials made this structure. NEP89 quenched the two films, and PET-MAD relaxed them, and then, with every mass set to 25 u, melted the middle of the stack at 5000 K, held it at 3200 K for 4.5 ps, cooled it to 1400 K in 9 ps and then to 100 K, and relaxed it. r²SCAN at 500 eV (PAW, Γ point, dipole correction) then relaxed it for up to 12 steps, towards 0.12 eV/Å. Atoms tagged 0 stayed where the potentials put them, and those tagged 2 moved as one body. The undoped stacks' and crystalline oxides' values were calculated beforehand in the DFT code, with the same PAW files. A threshold shift is the vacuum step of a blank, which is the same stack with a layer of HfO₂, less this stack's.", "check_against_measurements": "This method missed its check: for six elements, differences between mean shifts were 0.32 V off, where 0.25 was allowed and predicting no change gives 0.44. That supports a large change's direction, and not its size. The other quantities are unchecked. No measured shift was compared for Zr.", "limits": "There is no silicon channel, gate metal or fixed charge, and the layer was put at the interface by hand. The potentials have no explicit long-range electrostatics. PET-MAD's energies favour large dipoles more than r²SCAN's do, so it probably exaggerates differences between layers. The slab's free faces can set its gap. The melt's height is fixed by an assumed volume for each oxide, which the added thickness mostly repeats.", "note": "This is one small glass. Its step scatters from glass to glass by 0.6 to 1.2 V, depending on the layer, so only the mean of many is a prediction. A state's shares are as the DFT code divides it among the atoms, and another division would give other shares.", "zero_of_the_shifts": "The blank only adds HfO₂ to HfO₂, which should shift nothing, yet its vacuum step lies 0.26 ± 0.05 V from that of the stack with no layer, for an unknown cause. So the zero of these shifts is unsure by about that much, and those from the blank were mostly more negative than the measured ones.", "threshold_shift_of_all_cells_V": {"mean": -0.437, "standard_error": 0.067, "cells": 128, "mean_from_the_stack_with_no_layer": -0.173}, "r2SCAN": {"vacuum_step_hafnia_less_silica_eV": -1.365, "slab_gap_eV": 4.113, "highest_filled_state_shares": {"Si": 0.0, "O": 0.95, "Hf": 0.04, "Zr": 0.01, "La": 0.0}, "lowest_empty_state_shares": {"Si": 0.0, "O": 0.41, "Hf": 0.58, "Zr": 0.01, "La": 0.0}, "threshold_shift_V": 0.117, "largest_force_left_eV_per_angstrom": 0.148, "dopants": {"La": {"effective_coordination_number": 6.03, "oxygen_bond_angstrom": 2.478, "share_of_its_oxygens_on_Si": 0.25, "share_of_its_oxygens_on_Hf": 0.79}, "Zr": {"effective_coordination_number": 5.21, "oxygen_bond_angstrom": 2.082, "share_of_its_oxygens_on_Si": 0.35, "share_of_its_oxygens_on_Hf": 0.6}}, "Si_O_Si_bridges": 43, "oxygens_on_one_Si": 10, "O_O_bonds": 0}, "structure_from_the_learned_potentials": {"cell_angstrom": [10.5, 10.5, 29.0], "elements": "Si O O O O O O Si O Si O O Si O Si Si O O O O O O O Si O Si Si Si O Si O O Si O Si O O O Si Si O O O O O O Si Si O O O O O O Si Si O O O O O Si Si O O O O Si O Si O Si Hf O O Hf O O Hf Hf Hf O O Hf O O Hf O O O O O O Hf Hf O O Hf O O O O O O O O Hf O O Hf O O Hf Hf O O Hf O O O O O O Hf O Hf O O O Hf O O O Hf Hf Hf Hf O O O O O Hf Hf Zr La O O O O O Zr La La O O O La O O O O O Zr Zr O", "tags": "1110101010101110100110010101011000111110100101100001110011010011010000012111122211122211212122121112111211122212212212112221211112122121212122221111111111111111111111", "positions_angstrom": [[7.162, 3.513, 11.786], [0.791, 1.295, 11.972], [10.361, 2.221, 14.384], [4.388, 4.452, 5.959], [2.451, 7.658, 11.521], [7.135, 4.186, 5.892], [9.835, 0.707, 9.97], [8.097, 5.47, 6.268], [8.282, 4.501, 12.548], [2.338, 1.19, 5.704], [6.651, 1.384, 9.626], [5.652, 2.505, 7.337], [5.594, 6.325, 8.921], [3.352, 5.175, 11.976], [9.708, 4.741, 11.7], [0.326, 8.301, 8.329], [6.468, 7.739, 14.359], [5.387, 7.601, 7.937], [7.51, 8.94, 6.87], [5.245, 0.213, 11.219], [9.894, 3.231, 11.165], [2.685, 3.723, 7.672], [7.8, 0.941, 7.461], [0.162, 1.932, 10.635], [9.202, 10.196, 5.315], [3.81, 1.016, 10.875], [0.176, 9.542, 5.646], [3.724, 6.608, 11.395], [9.549, 5.746, 5.567], [1.111, 1.575, 13.533], [0.25, 9.195, 11.434], [5.148, 8.707, 5.675], [6.307, 1.23, 8.108], [0.181, 9.492, 7.26], [1.793, 8.969, 10.806], [9.267, 0.553, 18.507], [9.515, 8.563, 9.296], [4.308, 6.377, 9.89], [8.06, 5.314, 9.445], [5.132, 10.328, 5.931], [9.388, 5.619, 10.364], [1.743, 5.409, 5.731], [5.978, 4.854, 8.173], [0.222, 5.316, 12.776], [0.517, 6.892, 7.538], [3.494, 1.702, 9.384], [4.956, 7.271, 13.914], [0.481, 6.482, 5.964], [0.49, 7.967, 5.179], [2.345, 2.781, 5.246], [3.814, 0.568, 5.386], [2.736, 10.261, 10.987], [1.628, 8.576, 9.244], [4.976, 5.7, 14.436], [2.765, 4.144, 6.101], [6.256, 7.944, 6.606], [7.332, 4.025, 10.24], [4.89, 7.314, 12.298], [8.501, 5.274, 7.843], [3.784, 2.212, 11.936], [6.557, 0.323, 5.268], [7.849, 10.387, 6.199], [6.81, 0.634, 11.055], [7.93, 9.909, 11.062], [1.267, 0.123, 5.074], [1.059, 2.542, 9.44], [5.297, 0.058, 7.557], [2.272, 2.344, 8.417], [1.971, 1.234, 7.287], [5.749, 4.013, 6.783], [7.004, 6.656, 5.988], [9.454, 9.701, 10.47], [9.862, 2.15, 23.491], [7.364, 0.616, 20.228], [10.229, 3.041, 18.898], [3.873, 9.041, 19.936], [8.017, 3.912, 20.36], [3.464, 3.898, 23.917], [2.021, 7.397, 22.396], [4.612, 5.647, 23.484], [6.1, 3.826, 17.915], [3.694, 7.902, 14.707], [2.592, 5.08, 14.711], [9.86, 5.649, 23.499], [5.862, 5.648, 21.899], [5.904, 0.397, 23.865], [3.86, 2.247, 19.861], [2.502, 3.9, 20.308], [8.712, 7.4, 23.926], [2.829, 5.662, 18.286], [8.715, 0.406, 23.926], [3.25, 0.413, 20.358], [8.713, 3.898, 23.921], [4.61, 9.144, 23.489], [1.466, 7.412, 18.374], [0.611, 9.142, 21.914], [7.553, 8.944, 17.391], [1.4, 3.971, 18.434], [7.728, 7.245, 20.148], [0.655, 3.9, 23.864], [1.774, 7.102, 16.414], [5.267, 7.04, 16.995], [7.618, 2.437, 18.286], [3.139, 9.146, 22.102], [10.166, 8.174, 18.388], [2.439, 7.364, 20.299], [6.827, 0.419, 18.172], [8.391, 2.15, 22.102], [0.655, 0.399, 23.864], [7.277, 7.399, 22.392], [1.085, 3.64, 16.531], [3.463, 7.397, 23.916], [9.862, 9.148, 23.501], [3.824, 5.635, 20.084], [8.39, 9.151, 22.115], [3.136, 5.648, 22.1], [3.672, 6.053, 16.192], [0.618, 2.148, 21.908], [8.009, 0.647, 16.233], [9.251, 8.828, 15.249], [0.61, 5.652, 21.912], [3.142, 2.146, 22.107], [5.904, 3.904, 23.864], [8.801, 2.034, 19.914], [3.464, 0.395, 23.92], [6.447, 7.572, 18.454], [5.564, 9.468, 18.912], [0.212, 5.674, 18.942], [5.559, 0.153, 16.272], [7.278, 0.4, 22.398], [4.966, 7.201, 19.814], [8.389, 5.65, 22.111], [5.903, 7.394, 23.86], [9.673, 9.618, 17.203], [7.275, 3.9, 22.392], [7.316, 9.363, 15.23], [4.61, 2.147, 23.496], [6.821, 0.135, 13.832], [5.864, 2.154, 21.914], [9.421, 4.748, 15.376], [0.654, 7.4, 23.874], [5.864, 9.143, 21.907], [2.026, 3.897, 22.391], [2.027, 0.396, 22.393], [0.76, 4.32, 14.556], [3.13, 0.734, 16.579], [4.621, 4.37, 16.813], [4.293, 2.198, 14.847], [2.795, 9.009, 18.307], [0.971, 10.038, 16.495], [5.958, 3.788, 12.847], [6.147, 1.62, 14.958], [9.336, 2.597, 16.555], [7.376, 5.318, 14.687], [1.873, 0.319, 14.189], [1.964, 2.963, 13.535], [7.009, 6.534, 9.693], [1.277, 8.586, 14.636], [6.995, 3.298, 15.871], [2.593, 2.247, 18.336], [5.034, 4.091, 19.644], [7.397, 5.514, 18.16], [7.393, 1.907, 11.916], [8.807, 5.647, 19.721], [3.852, 3.76, 13.298], [5.203, 1.784, 18.39]]}, "structure_after_r2SCAN": {"cell_angstrom": [10.5, 10.5, 29.0], "elements": "Si O O O O O O Si O Si O O Si O Si Si O O O O O O O Si O Si Si Si O Si O O Si O Si O O O Si Si O O O O O O Si Si O O O O O O Si Si O O O O O Si Si O O O O Si O Si O Si Hf O O Hf O O Hf Hf Hf O O Hf O O Hf O O O O O O Hf Hf O O Hf O O O O O O O O Hf O O Hf O O Hf Hf O O Hf O O O O O O Hf O Hf O O O Hf O O O Hf Hf Hf Hf O O O O O Hf Hf Zr La O O O O O Zr La La O O O La O O O O O Zr Zr O", "tags": "1110101010101110100110010101011000111110100101100001110011010011010000012111122211122211212122121112111211122212212212112221211112122121212122221111111111111111111111", "positions_angstrom": [[7.193, 3.476, 11.797], [0.837, 1.28, 11.803], [10.301, 2.187, 14.153], [4.388, 4.452, 5.959], [2.379, 7.623, 11.494], [7.135, 4.186, 5.892], [9.797, 0.714, 9.898], [8.097, 5.47, 6.268], [8.232, 4.504, 12.578], [2.338, 1.19, 5.704], [6.632, 1.35, 9.633], [5.652, 2.505, 7.337], [5.566, 6.318, 8.906], [3.313, 5.16, 11.889], [9.645, 4.745, 11.709], [0.326, 8.301, 8.329], [6.518, 7.667, 14.168], [5.387, 7.601, 7.937], [7.51, 8.94, 6.87], [5.262, 0.219, 11.254], [9.856, 3.24, 11.143], [2.685, 3.723, 7.672], [7.8, 0.941, 7.461], [0.114, 1.961, 10.548], [9.202, 10.196, 5.315], [3.818, 0.981, 10.837], [0.176, 9.542, 5.646], [3.666, 6.593, 11.301], [9.549, 5.746, 5.567], [1.097, 1.561, 13.368], [0.257, 9.211, 11.398], [5.148, 8.707, 5.675], [6.307, 1.23, 8.108], [0.181, 9.492, 7.26], [1.792, 8.964, 10.771], [9.826, 0.56, 18.322], [9.518, 8.541, 9.284], [4.223, 6.352, 9.793], [8.021, 5.308, 9.445], [5.132, 10.328, 5.931], [9.332, 5.627, 10.374], [1.743, 5.409, 5.731], [5.978, 4.854, 8.173], [0.214, 5.323, 12.734], [0.517, 6.892, 7.538], [3.478, 1.669, 9.358], [5.013, 7.21, 13.735], [0.481, 6.482, 5.964], [0.49, 7.967, 5.179], [2.345, 2.781, 5.246], [3.814, 0.568, 5.386], [2.792, 10.197, 10.967], [1.643, 8.588, 9.211], [5.008, 5.615, 14.157], [2.765, 4.144, 6.101], [6.256, 7.944, 6.606], [7.287, 4.018, 10.253], [4.853, 7.338, 12.135], [8.501, 5.274, 7.843], [3.755, 2.193, 11.859], [6.557, 0.323, 5.268], [7.849, 10.387, 6.199], [6.841, 0.594, 11.066], [7.94, 9.863, 11.009], [1.267, 0.123, 5.074], [1.018, 2.586, 9.374], [5.297, 0.058, 7.557], [2.272, 2.344, 8.417], [1.971, 1.234, 7.287], [5.749, 4.013, 6.783], [7.004, 6.656, 5.988], [9.459, 9.706, 10.427], [9.778, 1.795, 23.165], [7.451, 0.237, 19.855], [9.989, 3.199, 18.741], [3.859, 8.701, 19.635], [7.766, 3.549, 20.032], [3.38, 3.544, 23.591], [1.938, 7.042, 22.07], [4.529, 5.292, 23.158], [6.123, 3.47, 17.789], [3.753, 7.77, 14.601], [2.698, 4.859, 14.674], [9.776, 5.294, 23.173], [5.778, 5.293, 21.573], [5.82, 0.042, 23.539], [3.727, 1.919, 19.552], [2.416, 3.605, 20.01], [8.629, 7.045, 23.6], [2.843, 5.371, 17.957], [8.632, 0.051, 23.599], [3.161, 0.065, 20.03], [8.63, 3.543, 23.595], [4.527, 8.79, 23.163], [1.414, 7.188, 18.052], [0.528, 8.788, 21.588], [7.638, 8.729, 17.182], [1.328, 3.787, 18.204], [7.746, 6.836, 19.832], [0.571, 3.546, 23.538], [1.679, 6.832, 16.092], [5.534, 6.815, 16.631], [7.617, 2.031, 18.009], [3.056, 8.791, 21.776], [10.212, 8.074, 18.22], [2.419, 7.041, 19.989], [6.723, 0.138, 17.8], [8.307, 1.795, 21.776], [0.572, 0.044, 23.538], [7.193, 7.044, 22.066], [1.06, 3.384, 16.328], [3.38, 7.042, 23.59], [9.779, 8.794, 23.175], [3.798, 5.341, 19.787], [8.306, 8.796, 21.789], [3.052, 5.293, 21.774], [3.731, 5.965, 15.992], [0.535, 1.793, 21.582], [8.285, 0.325, 16.144], [9.383, 8.66, 15.006], [0.526, 5.297, 21.586], [3.059, 1.791, 21.781], [5.821, 3.549, 23.538], [8.827, 1.699, 19.63], [3.381, 0.04, 23.594], [6.532, 7.358, 18.218], [5.553, 9.17, 18.62], [0.24, 5.536, 18.65], [5.754, 0.058, 15.882], [7.194, 0.045, 22.071], [4.969, 6.863, 19.463], [8.305, 5.296, 21.785], [5.82, 7.039, 23.534], [9.797, 9.537, 17.028], [7.191, 3.546, 22.066], [7.458, 9.288, 14.962], [4.527, 1.792, 23.17], [6.991, 0.025, 13.544], [5.781, 1.799, 21.588], [9.413, 4.671, 15.314], [0.57, 7.045, 23.548], [5.781, 8.788, 21.581], [1.942, 3.542, 22.065], [1.944, 0.041, 22.067], [0.739, 4.294, 14.482], [3.171, 0.568, 16.234], [4.913, 4.325, 16.561], [4.266, 2.069, 14.656], [2.913, 8.613, 17.96], [1.099, 9.761, 16.262], [5.952, 3.495, 12.864], [6.136, 1.626, 14.421], [9.323, 2.418, 16.32], [7.246, 5.317, 15.08], [1.848, 0.304, 14.032], [1.93, 2.955, 13.408], [6.963, 6.522, 9.706], [1.202, 8.445, 14.358], [7.023, 2.959, 15.641], [2.48, 1.985, 18.046], [4.929, 3.732, 19.389], [7.474, 5.132, 17.805], [7.504, 1.873, 11.872], [8.836, 5.191, 19.416], [3.83, 3.74, 13.194], [5.106, 1.472, 18.101]]}, "run_times": ["melt and quench of 2 cells with the learned potential PET-MAD, 64 runs (166 atoms): 2,901 to 5,282 s each on 4 vCPUs (AMD EPYC, Intel Xeon).", "r²SCAN relaxation, 128 runs (166 atoms): 140 to 1,942 s each on 16 vCPUs (AMD EPYC, Intel Xeon).", "HSE06 single point, 4 runs (166 atoms): 425 to 568 s each on 16 vCPUs (AMD EPYC)."]}